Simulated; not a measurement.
{"formula": "Yb3CoSn6", "space_group": "Cmcm", "property": "orbital make-up of the electronic states", "method": {"name": "r²SCAN, with Löwdin's projections of the states", "program": "our DFT code", "known_error": "In our tests on 61 crystals, our DFT code and VASP agreed within 0.05 eV on a centre and 1 point on a share nine times in ten, but another choice of orbitals often changes a share by 10 to 60% of itself, and typically moves a centre by 0.1 eV, or by 0.3 for an early metal's d and 0.7 for a metal's p."}, "notes": ["Our DFT code projects the states on free atoms' orbitals, made orthogonal by Löwdin's method, and our own script averages over energy, so counts and shares are approximate.", "A shell's centre is the mean energy of the middle 80% of its filled states, over all its element's atoms, and its marks are the means around their 10% and 90% points. Its count includes its share of the bonds, so a formally empty shell has one too.", "Energies are from the Fermi level, and states are counted down to −12 eV, or −17 for Yb 5d, Sn 5s and Sn 5p. A shell may have gaps between its marks, so its centre is a mean and needn't be a level. Weight in a distant band can pull a mark far out, and the centre too.", "Densities of states are of both spins, and are converged to about 5%, except beside narrow peaks and in dips. Those at the Fermi level are averaged over about 0.1 eV, so beside a steep edge they take in its tail.", "The rest of the states lies in shells that aren't named, such as most elements' outer s, or in no orbital, as between the atoms. Most metals' empty p shells aren't projected on, so their neighbours' counts and shares take in part of that weight.", "The d shell of Yb is wide enough to take in part of the neighbours' states, so its weight in the filled states and at the Fermi level can be too high.", "These states are calculated without spin–orbit coupling, which would split Sn 5p and Yb 4f.", "The remaining notes are on the crystal's structure and ground state.", "r²SCAN binds trivalent Yb too weakly, by about 0.6 eV for each Yb atom beyond its usual error, and divalent YbCl₂ by 0.4, in our tests against measurement. It also puts Yb's filled 4f levels too high, which narrows the gap of a compound of divalent Yb or closes it."], "caution": "The crystal's structure or ground state is in some doubt; see the notes after the results.", "structure": {"cell": {"a": 4.621, "b": 16.002, "c": 13.116}, "sites": [["Yb", "4c", 0, 0.0963, 0.25], ["Yb", "8f", 0, 0.0994, 0.595], ["Co", "4c", 0, 0.2941, 0.25], ["Sn", "4c", 0, 0.4512, 0.25], ["Sn", "4c", 0, 0.7309, 0.25], ["Sn", "8f", 0, 0.2444, 0.071], ["Sn", "8f", 0, 0.4301, 0.5773]], "relaxed_in": "r²SCAN", "starting_structure": "a calculated one from the Materials Project"}, "values": {"filled_shells": {"Yb 5d": {"electrons_per_atom": 2.0, "centre_eV": -3.4, "lower_mark_eV": -8.5, "upper_mark_eV": -0.5}, "Yb 4f": {"electrons_per_atom": 13.7, "centre_eV": -0.34, "lower_mark_eV": -0.4, "upper_mark_eV": -0.3}, "Co 3d": {"electrons_per_atom": 8.0, "centre_eV": -1.63, "lower_mark_eV": -2.9, "upper_mark_eV": -0.6}, "Sn 5s": {"electrons_per_atom": 1.3, "centre_eV": -7.33, "lower_mark_eV": -9.7, "upper_mark_eV": -3.2}, "Sn 5p": {"electrons_per_atom": 2.6, "centre_eV": -2.75, "lower_mark_eV": -6.7, "upper_mark_eV": -0.8}}, "states_at_the_fermi_level_per_eV_per_atom": 0.55, "mean_states_per_eV_per_atom_in_ranges_from_the_fermi_level": {"−1.5 to 0 eV": 3.41, "−0.3 to 0 eV": 4.4, "0 to 0.3 eV": 0.52, "0 to 1.5 eV": 0.47}, "shares_at_the_fermi_level_percent": {"Yb 4f": 41, "Sn 5p": 24, "Yb 5d": 18, "Co 3d": 12, "Sn 5s": 3, "the rest": 2}, "states_at_the_fermi_level_per_eV_per_atom_of_its_element": {"Yb 5d": 0.33, "Yb 4f": 0.75, "Co 3d": 0.65, "Sn 5s": 0.029, "Sn 5p": 0.22}}, "ground_state": {"method": "r²SCAN", "program": "our DFT code", "energy_above_hull_meV_per_atom": 0, "magnetic_order": "none"}, "notes_on_the_results": {"notes": ["Within 1.5 eV of the Fermi level the density of states, per eV and atom and averaged over about 0.1 eV, is highest (17.59) at −0.35 eV. It stays above half of that from −0.42 to −0.23 eV. Within 1.5 eV of the Fermi level it is lowest (0.39) at +1.15 eV.", "The remaining notes are on the crystal's structure and ground state.", "Spin–orbit coupling takes the ground state's density of states at the Fermi level from 0.55 to 1.68 per eV per atom. So large a change may come from a sharp peak, and is then unreliable."]}, "run_times": {"this_property": ["Our DFT code, r²SCAN single point with density of states (20 atoms, 192 k-points, 1,125-point k-mesh for the density of states): 3.4 min on 16 vCPUs (AMD EPYC)."]}}